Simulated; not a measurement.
{"step": "EtCpH* → (EtCp)* + H*", "abbreviations": {"EtCpH": "1-ethylcyclopentadiene, C7H10", "EtCp": "ethylcyclopentadienyl, C7H9"}, "face": "Ir(100)", "about": "Part of a network of reactions for the thermal atomic layer deposition of Ir on itself. The slab was cut from the crystal at rev-vdW-DF2's lattice (a = 3.859 Å), and is 7.7 Å thick, with its lowest 60% of atoms held. In rev-vdW-DF2 its surface energy is 22% above that of the lowest face that was tried, (111). In rev-vdW-DF2's tests of this slab with Cl, CO and an adatom, a finer k-mesh than the energies' moved an energy of adsorption by up to 0.009 eV (0.5%), a wider cell (where the site was the same) by 0.02 eV (0.9%), and more held layers by 0.06 eV (3.3%), where the percentages are of those energies' mean size. This face is as it was cut. A real clean Ir(100) takes on a denser, nearly hexagonal top layer, which many adsorbates undo, and which wasn't calculated.", "method": "Plane-wave PAW DFT in our DFT code. rev-vdW-DF2 made the structures and vibrations, from starts that learned potentials proposed, and r²SCAN+rVV10, optB88-vdW and RPBE are single points on those structures. optB88-vdW is close kin to rev-vdW-DF2, so their agreement shows little, and RPBE has no dispersion, so it binds large fragments too weakly. A star marks what is adsorbed. Each fragment is alone in its cell on a clean face, where a film that grows is crowded and rough. Energies are electronic, with no zero-point energy unless they say so. The slab is Ir80, with its lowest 48 atoms held, in a cell of 1.19 nm² by 25 Å, with a dipole correction. Its k-mesh is 2×2 shifted for structures and 3×3 shifted for energies, which are extrapolated from a Gaussian smearing of 0.2 eV. Each energy had a search for lower electronic states. rev-vdW-DF2's also tested for a magnet, and the other methods have spin only where it found one. Wavenumbers are with the slab held still, so by the reduced mass the stretch of a bond to one of its atoms is too low, by up to about half where that atom is much the lighter. Reactants and products are each at their lowest found, and apart, from runs that aren't among those timed here. Free molecules and solids were relaxed in rev-vdW-DF2 too, in cells and meshes of their own, and each method has one cutoff for them and the slab. Atoms count as bonded within 1.22 times the sum of their covalent radii plus 0.1 Å, and hollows of different stacking aren't told apart.", "search": "The learned potential PET-MAD began 18 scans and 40 guesses with the bonds half made, and refined the lowest, which it also tried at 24 other places. Another learned potential climbed from 32 copies of the lowest tops. DFT tried 4 of the lowest paths, and a lower one may exist. Moves between sites and conformers are taken to be faster than the step. One calculator jumped between all these structures, which is the likely cause of any warning on its trajectory's energy.", "known_errors": ["Against 15 barriers of small molecules on Ru, Rh, Ir and NiAl, derived from measurements (three are those of functionals that match molecular beams, one of them RPBE), the mean absolute error was 0.41 eV (46% of the mean size) in rev-vdW-DF2, 0.50 (55%) in r²SCAN+rVV10, 0.35 (39%) in optB88-vdW and 0.16 (18%) in RPBE. On average rev-vdW-DF2 put the 7 from the gas 0.56 eV (77%) too low, the 5 splittings on the surface 0.29 eV (31%) too low and the 3 recombinations 0.28 eV (22%) too high. In rev-vdW-DF2, 29 differences between them of over 0.2 eV (0.87 on average) were 58% off, and 86% had the right sign. So rev-vdW-DF2 missed our pass mark (0.2 eV and 25%, with differences under 50% off and 85% right in sign). RPBE met it. Trends between faces are barely tested. No measured case had a halogen, a precursor or a large ligand, or was on Mo or a silicide.", "A random 162 steps were searched again on PET-MAD alone, about three times as hard and from another seed. In rev-vdW-DF2 its top was over 0.1 eV lower (about 14% of a typical barrier) in 24, and that much higher in 11. Only 10 of the lower ones were converged saddles that lead to the products, and those were at most 0.5 eV lower.", "As a test of the program alone, VASP made r²SCAN+rVV10 single points on the same structures for 1099 steps of smaller fragments without spin. Its barriers differed from our DFT code's by a mean 0.004 eV (0.6% of their mean size), and by at most 0.03."], "outcome": "The top is a saddle that was converged on DFT's forces, with a negative curvature along its mode. DFT relaxations from its two sides gave the structures before and after it. Those could stop at 0.05 eV/Å, so either may be a shelf and no true minimum.", "top_above_the_reactants_eV": {"rev-vdW-DF2": 0.33, "r²SCAN+rVV10": 0.28, "optB88-vdW": 0.4, "RPBE": 0.39, "range": "0.12 eV, 34% of their mean size (0.12 eV without RPBE)"}, "top_above_the_free_molecule_eV": {"rev-vdW-DF2": -2.81, "r²SCAN+rVV10": -3.29, "optB88-vdW": -2.63, "RPBE": -0.9, "range": "2.39 eV, 99% of their mean size (0.66 eV without RPBE)", "signs": "agree"}, "reaction_energy_eV": {"rev-vdW-DF2": -0.72, "r²SCAN+rVV10": -0.84, "optB88-vdW": -0.66, "RPBE": -0.76, "range": "0.18 eV, 24% of their mean size (0.18 eV without RPBE)", "signs": "agree"}, "rates": {"about": "By transition-state theory, at kT/h over the highest in free energy of the top and the two sides, with no tunnelling, diffusion or count of equivalent paths. Where two fragments meet, a constant is per site, and is to be multiplied by both coverages. The adsorbate's atoms vibrate harmonically on a rigid slab, with imaginary modes and those under 50 cm⁻¹ raised to that, which understates the entropy of what is loosely bound.", "°C": [200, 300, 400], "forward": {"rev-vdW-DF2_zero_point_change_to_the_top_eV": -0.14, "rev-vdW-DF2_prefactor_over_the_top_at_300_°C_per_s": "1.7e+13", "log10_rate_constant_per_s": {"rev-vdW-DF2": [11.1, 11.5, 11.8], "r²SCAN+rVV10": [11.6, 12.0, 12.2], "optB88-vdW": [10.3, 10.9, 11.3], "RPBE": [10.4, 11.0, 11.4], "range": [1.3, 1.1, 0.9], "range_without_RPBE": [1.3, 1.1, 0.9]}}, "backward": {"rev-vdW-DF2_zero_point_change_to_the_top_eV": -0.02, "rev-vdW-DF2_prefactor_over_the_top_at_300_°C_per_s": "3.6e+12", "log10_rate_constant_per_s": {"rev-vdW-DF2": [1.5, 3.5, 4.8], "r²SCAN+rVV10": [0.8, 2.9, 4.3], "optB88-vdW": [1.4, 3.4, 4.8], "RPBE": [0.4, 2.6, 4.1], "range": [1.1, 0.9, 0.7], "range_without_RPBE": [0.7, 0.6, 0.5]}}, "from_the_gas": {"about": "Of an ideal gas that is trapped at every collision, and then either leaves or takes this step, on 15 sites a nm².", "collisions_per_site_and_s_at_10_Pa": [8300.0, 7600.0, 7000.0], "log10_chance_per_collision": {"rev-vdW-DF2": [0.0, 0.0, 0.0], "r²SCAN+rVV10": [0.0, 0.0, 0.0], "optB88-vdW": [0.0, 0.0, 0.0], "RPBE": [0.0, 0.0, 0.0], "range": [0.0, 0.0, 0.0], "range_without_RPBE": [0.0, 0.0, 0.0]}}}, "in_rev-vdW-DF2": {"apart": {"EtCpH*": "C to 1 Ir (×4)", "(EtCp)*": "C to 1 Ir (×5)", "H*": "H to 2 Ir"}, "along_the_path": {"before": {"eV_against_the_top_on_the_structures_mesh": -0.13, "parting_C15–H16_Å": 1.16, "bonded": "C to 1 Ir (×4); H to 1 Ir"}, "top": {"eV_against_the_top_on_the_structures_mesh": 0.0, "parting_C15–H16_Å": 1.45, "bonded": "C to 1 Ir (×5); H to 1 Ir"}, "after": {"eV_against_the_top_on_the_structures_mesh": -0.88, "parting_C15–H16_Å": 2.51, "bonded": "C to 1 Ir (×5); H to 2 Ir"}}, "at_the_top": {"bonds_to_the_slab_Å": {"C8–Ir(s)": [2.14], "C9–Ir(s)": [2.22], "C11–Ir(s)": [2.26], "C13–Ir(s)": [2.13], "C15–Ir(s)": [2.32], "H16–Ir(s)": [1.65]}, "own_bonds_Å": {"C1–C5": 1.52, "C5–C8": 1.53, "C8–C9": 1.5, "C9–C11": 1.43, "C11–C13": 1.48, "C8–C15": 1.53, "C13–C15": 1.52}, "bader_charge_e": -0.06, "bader_charges_e": {"C1": 0.02, "C5": 0.06, "C8": -0.07, "C9": -0.1, "C11": -0.09, "C13": -0.09, "C15": -0.09}, "work_function_eV": {"clean": 5.81, "with_it": 4.6}, "d_band_centre_of_the_bonded_atoms_when_clean_eV": -2.02, "largest_move_of_a_slab_atom_Å": 0.12, "wavenumbers_cm-1": "740i 65 100 118 132 175 218 270 326 359 397 410 454 561 628 703 732 760 800 807 869 915 924 935 975 1025 1033 1048 1081 1120 1142 1184 1236 1250 1292 1309 1334 1344 1387 1415 1426 2018 2739 2866 2896 2949 2968 3013 3022 3079 3100", "structure_Å": "C1 0.00 0.00 3.21; H2 -1.10 0.02 3.31; H3 0.25 0.57 2.28; H4 0.44 0.56 4.05; C5 0.56 -1.41 3.14; H6 0.41 -1.90 4.13; H7 1.65 -1.37 2.99; C8 -0.04 -2.35 2.10; C9 0.54 -3.73 2.12; H10 1.53 -3.90 2.54; C11 -0.50 -4.72 2.14; H12 -0.38 -5.73 2.53; C13 -1.83 -4.07 2.05; H14 -2.63 -4.47 2.68; C15 -1.55 -2.58 2.19; H16 -2.48 -1.58 1.71; H17 -1.96 -2.19 3.14; Ir(s) 0.45 -1.90 0.06; Ir(s) 0.49 -4.67 0.11; Ir(s) -2.29 -4.62 0.05; Ir(s) -2.30 -1.88 0.10"}}, "notes": ["No barrier was sought between the gas and its adsorbed state."], "run_times": ["a search for a fragment's poses with the learned potential PET-MAD (97 atoms): 1,321 s on 16 vCPUs (Intel Xeon).", "a search for a step's saddles with the learned potential PET-MAD (97 atoms): 1,550 s on 16 vCPUs (AMD EPYC).", "rev-vdW-DF2 search for a saddle and its ends in our DFT code, with the learned potential PET-MAD choosing the steps, 2 runs (97 atoms): 616 to 1,473 s each on 16 vCPUs (AMD EPYC, Intel Xeon).", "rev-vdW-DF2 relaxation of a slab in our DFT code (80 atoms): 58 s on 16 vCPUs (Intel Xeon).", "rev-vdW-DF2 single point on a slab in our DFT code, with a search for lower electronic states, 3 runs (80 to 97 atoms): 29 to 688 s each on 16 vCPUs (AMD EPYC, Intel Xeon).", "r²SCAN+rVV10 single point on a slab in our DFT code, with a search for lower electronic states, 2 runs (80 to 97 atoms): 193 to 343 s each on 16 vCPUs (AMD EPYC).", "optB88-vdW single point on a slab in our DFT code, with a search for lower electronic states, 2 runs (80 to 97 atoms): 49 to 261 s each on 16 vCPUs (AMD EPYC, Intel Xeon).", "RPBE single point on a slab in our DFT code, with a search for lower electronic states, 2 runs (80 to 97 atoms): 56 to 82 s each on 16 vCPUs (AMD EPYC).", "searches for saddles and their ends with a learned potential, and not DFT (97 atoms): 26 s on one shared H100.", "rev-vdW-DF2 force constants of an adsorbate by finite differences in our DFT code, 3 runs (97 atoms): 830 to 1,510 s each on 16 vCPUs (AMD EPYC, Intel Xeon)."]}